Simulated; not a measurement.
{"formula": "Ca3Cu2Ga9", "space_group": "Immm", "property": "plasma frequency and Fermi velocity", "method": {"name": "r²SCAN", "program": "The DFT code and BoltzTraP2 26.3.1", "known_error": "In our tests on 28 metals, its plasma frequencies missed the measured ones by 13% in the median and were mostly too high, most of all in the magnets Fe and FeSn, at 1.7 and 2.6 times the measured."}, "notes": ["BoltzTraP2 interpolated the bands from 2547 irreducible k-points. The sums over the Fermi surface are at 300 K, without spin–orbit coupling. The plasma frequency is Drude's, unscreened. All electrons are taken to have one mean free path λ, which isn't calculated. Correlations that make electrons heavier are left out."], "structure": {"cell": {"a": 4.262, "b": 9.542, "c": 12.479}, "sites": [["Ca", "2a", 0, 0, 0], ["Ca", "4i", 0, 0, 0.3037], ["Cu", "4h", 0, 0.1935, 0.5], ["Ga", "2d", 0.5, 0, 0.5], ["Ga", "8l", 0, 0.282, 0.1382], ["Ga", "8l", 0, 0.3651, 0.3446]], "relaxed_in": "r²SCAN", "starting_structure": "a calculated one from the Alexandria database"}, "values": {"plasma_frequency_eV": 3.64, "rms_fermi_velocity_1e5_m_per_s": 7.0, "resistivity_times_mean_free_path_1e-16_ohm_m2": 27.6, "lowest_plasma_frequency_eV": 2.81, "highest_plasma_frequency_eV": 4.44, "resistivity_times_mean_free_path_along_best_axis_1e-16_ohm_m2": 19.2, "resistivity_times_mean_free_path_along_worst_axis_1e-16_ohm_m2": 44.1}, "ground_state": {"method": "r²SCAN", "program": "dft", "energy_above_hull_meV_per_atom": 19, "magnetic_order": "none"}, "notes_on_the_results": {"notes": ["The plasma frequency is 4.44 eV along a, 3.50 along c and 2.81 along b, with a root mean square of 3.64. On their own k-mesh, these sums have 0.19 states per eV and atom at the Fermi level.", "The resistivity times λ is 19.2 × 10⁻¹⁶ Ω m² along a, 29.5 along c and 44.1 along b, with a harmonic mean of 27.6."]}, "run_times": {"this_property": ["r²SCAN single point with band energies, 10 runs (14 atoms, 192 k-points): from 14 s (bands at 54 k-points) to 60 s (bands at 1,274 k-points) on 16 vCPUs (AMD EPYC), summing to 5.4 min.", "BoltzTraP2, band interpolation and Boltzmann transport, 5 runs (14 atoms): from 4 s (6 bands, 54 irreducible k-points) to 44 s (7 bands, 2,547 irreducible k-points) on 4 vCPUs, summing to 71 s.", "Together these used 92 vCPU-minutes."]}}